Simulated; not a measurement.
{"material": "amorphous SiO₂/largely crystalline HfO₂ with an oxide layer of 50% Al and 50% La", "family": "dipole layers between amorphous silica and largely crystalline hafnia", "design": {"dopant": "Al", "codopant": "La", "share": 50}, "added_cations_1e14_per_cm2": {"Al": 3.63, "La": 3.63}, "method": "Learned potentials made this structure. NEP89 quenched the two films, and PET-MAD relaxed them, and then, with every mass set to 25 u, melted the middle of the stack at 5000 K, held it at 3200 K for 4.5 ps, cooled it to 1400 K in 9 ps and then to 100 K, and relaxed it. r²SCAN at 500 eV (PAW, Γ point, dipole correction) then relaxed it for up to 12 steps, towards 0.12 eV/Å. Atoms tagged 0 stayed where the potentials put them, and those tagged 2 moved as one body. The undoped stacks' and crystalline oxides' values were calculated beforehand in the DFT code, with the same PAW files. A threshold shift is the vacuum step of a blank, which is the same stack with a layer of HfO₂, less this stack's.", "check_against_measurements": "This method missed its check: for six elements, differences between mean shifts were 0.32 V off, where 0.25 was allowed and predicting no change gives 0.44. That supports a large change's direction, and not its size. The other quantities are unchecked. Measured with Al alone, in other stacks: +40 mV for each 10¹⁴/cm² (Suarez-Segovia et al., IEEE Electron Device Letters), and +0.12 V for 0.56 nm of its oxide (Zheng et al., IEEE Transactions on Electron Devices, 2022).", "limits": "There is no silicon channel, gate metal or fixed charge, and the layer was put at the interface by hand. The potentials have no explicit long-range electrostatics. PET-MAD's energies favour large dipoles more than r²SCAN's do, so it probably exaggerates differences between layers. The slab's free faces can set its gap. The melt's height is fixed by an assumed volume for each oxide, which the added thickness mostly repeats.", "note": "This is one small glass. Its step scatters from glass to glass by 0.6 to 1.2 V, depending on the layer, so only the mean of many is a prediction. A state's shares are as the DFT code divides it among the atoms, and another division would give other shares.", "zero_of_the_shifts": "The blank only adds HfO₂ to HfO₂, which should shift nothing, yet its vacuum step lies 0.26 ± 0.05 V from that of the stack with no layer, for an unknown cause. So the zero of these shifts is unsure by about that much, and those from the blank were mostly more negative than the measured ones.", "threshold_shift_of_all_cells_V": {"mean": -0.405, "standard_error": 0.08, "cells": 128, "mean_from_the_stack_with_no_layer": -0.14}, "r2SCAN": {"vacuum_step_hafnia_less_silica_eV": -1.675, "slab_gap_eV": 4.202, "highest_filled_state_shares": {"O": 0.96, "Si": 0.02, "Hf": 0.0, "La": 0.02, "Al": 0.01}, "lowest_empty_state_shares": {"O": 0.39, "Si": 0.0, "Hf": 0.61, "La": 0.0, "Al": 0.0}, "threshold_shift_V": 0.26, "largest_force_left_eV_per_angstrom": 0.041, "dopants": {"Al": {"effective_coordination_number": 3.94, "oxygen_bond_angstrom": 1.79, "share_of_its_oxygens_on_Si": 0.54, "share_of_its_oxygens_on_Hf": 0.31}, "La": {"effective_coordination_number": 4.72, "oxygen_bond_angstrom": 2.394, "share_of_its_oxygens_on_Si": 0.32, "share_of_its_oxygens_on_Hf": 0.53}}, "Si_O_Si_bridges": 43, "oxygens_on_one_Si": 10, "O_O_bonds": 0}, "structure_from_the_learned_potentials": {"cell_angstrom": [10.5, 10.5, 29.0], "elements": "O O O O O Si Si O Si Si Si O Si Si O O O Si O Si Si O O Si Si Si O O O O O Si O O O O O O O O Si O O O Si O O O O O O O O Si O O O Si Si O Si Si Si O Si O Si O O O O O Hf O O O Hf O Hf O O O O O O O Hf O O O Hf Hf O O O O Hf O O O O O O Hf Hf O Hf O Hf O O Hf O O Hf Hf O O Hf O Hf O Hf O Hf O Hf O O Hf O Hf O O Hf O O O O O O O Hf Hf O La Al O O La Al O Al La Al O La O O O O O O O", "tags": "10101100000011110010110100110001001100111010000101011100101101001011011021122222121211221221222121211111111222211122211221121112221212122121121111111111111111111111", "positions_angstrom": [[8.579, 6.028, 12.586], [6.463, 9.793, 5.281], [0.062, 6.731, 11.095], [7.145, 3.904, 5.662], [7.959, 9.349, 13.908], [9.331, 0.875, 9.11], [5.062, 9.721, 6.119], [4.737, 3.018, 6.205], [2.286, 0.317, 6.198], [1.471, 7.931, 7.467], [6.609, 5.971, 8.554], [3.157, 4.156, 7.935], [4.771, 4.108, 12.546], [9.725, 5.406, 11.577], [1.438, 7.91, 9.161], [4.74, 3.028, 11.322], [5.326, 6.929, 8.179], [5.747, 4.28, 6.396], [3.328, 4.876, 12.782], [3.699, 2.698, 7.395], [1.575, 6.95, 10.492], [6.342, 0.912, 14.273], [3.79, 0.089, 5.562], [7.159, 0.041, 13.141], [8.681, 3.822, 6.23], [6.807, 9.943, 8.548], [9.926, 10.457, 10.307], [4.592, 8.466, 10.798], [4.597, 8.189, 6.009], [6.177, 4.528, 7.947], [0.676, 4.201, 8.574], [3.97, 2.136, 10.165], [8.748, 3.639, 7.849], [8.982, 10.395, 5.342], [0.064, 4.334, 12.382], [6.574, 6.342, 10.121], [1.889, 9.407, 6.91], [8.011, 6.479, 7.833], [9.707, 2.318, 9.785], [7.678, 0.757, 8.988], [2.152, 4.218, 9.198], [4.516, 2.015, 8.613], [0.958, 1.674, 12.58], [9.978, 0.842, 7.558], [9.97, 1.032, 5.942], [5.452, 10.163, 7.658], [8.366, 7.775, 5.519], [2.512, 2.89, 10.082], [2.732, 6.909, 7.215], [3.948, 0.599, 10.618], [0.962, 0.732, 5.334], [4.046, 7.085, 14.032], [5.985, 10.267, 12.047], [2.796, 6.453, 13.253], [9.45, 2.54, 5.583], [2.49, 1.681, 7.072], [6.602, 7.655, 12.195], [7.912, 9.303, 5.86], [6.088, 7.83, 10.671], [6.838, 8.938, 9.788], [9.066, 6.73, 6.574], [6.987, 6.242, 12.872], [4.341, 6.862, 6.87], [4.889, 5.607, 5.965], [4.446, 9.896, 11.605], [9.337, 5.275, 5.892], [9.7, 3.772, 9.121], [3.344, 9.844, 12.742], [0.046, 7.358, 6.904], [2.313, 5.573, 10.025], [9.086, 4.809, 10.199], [7.828, 9.237, 7.494], [9.578, 9.352, 22.179], [6.879, 5.73, 19.695], [4.253, 4.088, 18.272], [0.191, 0.602, 21.9], [6.91, 7.602, 23.27], [5.758, 2.352, 23.709], [4.319, 2.35, 22.19], [2.95, 9.343, 23.652], [9.044, 9.402, 19.888], [0.506, 5.852, 23.715], [9.116, 0.799, 17.82], [5.759, 5.855, 23.709], [6.318, 7.98, 18.776], [3.099, 1.509, 14.278], [6.91, 4.102, 23.275], [2.949, 5.847, 23.663], [9.356, 5.835, 19.993], [0.192, 4.1, 21.903], [9.575, 2.352, 22.182], [2.722, 7.495, 19.617], [2.913, 0.6, 21.704], [5.438, 4.1, 21.894], [2.95, 2.342, 23.668], [0.518, 9.86, 13.065], [9.577, 5.852, 22.178], [4.095, 2.263, 20.033], [0.506, 2.349, 23.719], [6.707, 4.077, 17.756], [6.435, 0.296, 18.411], [3.75, 9.364, 19.954], [6.827, 2.441, 19.722], [6.383, 4.15, 15.725], [5.339, 2.279, 18.318], [3.912, 7.459, 18.036], [10.243, 9.413, 17.882], [5.44, 7.598, 21.884], [4.321, 5.848, 22.189], [2.916, 7.588, 21.704], [8.197, 2.356, 23.647], [8.071, 7.455, 19.573], [3.961, 0.667, 17.96], [4.093, 5.879, 20.098], [1.658, 7.597, 23.289], [1.657, 4.097, 23.295], [8.166, 4.102, 21.69], [1.47, 6.213, 14.164], [5.316, 5.871, 18.418], [8.166, 0.606, 21.69], [6.907, 0.603, 23.273], [9.371, 2.314, 20.01], [2.736, 0.707, 19.564], [8.197, 9.353, 23.64], [2.69, 4.075, 19.537], [0.227, 2.266, 15.975], [8.043, 0.767, 19.561], [2.914, 4.09, 21.711], [0.507, 9.35, 23.716], [4.323, 9.348, 22.181], [10.18, 9.395, 15.933], [1.659, 0.598, 23.291], [1.179, 8.154, 18.535], [0.194, 7.603, 21.895], [8.08, 4.074, 19.49], [5.758, 9.352, 23.703], [8.198, 5.856, 23.642], [1.61, 5.781, 19.652], [8.168, 7.6, 21.688], [9.412, 3.939, 18.013], [8.069, 3.446, 15.208], [5.436, 0.602, 21.888], [0.264, 2.375, 18.06], [5.058, 9.292, 17.9], [5.379, 2.388, 16.246], [0.223, 5.859, 17.844], [5.315, 7.229, 15.216], [1.125, 0.373, 18.379], [8.492, 0.94, 12.671], [9.943, 8.156, 14.022], [10.124, 0.583, 11.966], [1.566, 2.402, 19.762], [2.07, 0.409, 13.247], [1.261, 3.494, 14.046], [4.816, 1.753, 14.662], [1.575, 3.931, 17.767], [8.759, 1.258, 15.405], [5.36, 5.888, 16.39], [6.033, 5.07, 12.299], [2.398, 7.277, 11.872], [9.083, 7.634, 17.873], [5.114, 3.429, 14.0], [6.77, 6.342, 14.469], [5.386, 8.761, 16.07]]}, "structure_after_r2SCAN": {"cell_angstrom": [10.5, 10.5, 29.0], "elements": "O O O O O Si Si O Si Si Si O Si Si O O O Si O Si Si O O Si Si Si O O O O O Si O O O O O O O O Si O O O Si O O O O O O O O Si O O O Si Si O Si Si Si O Si O Si O O O O O Hf O O O Hf O Hf O O O O O O O Hf O O O Hf Hf O O O O Hf O O O O O O Hf Hf O Hf O Hf O O Hf O O Hf Hf O O Hf O Hf O Hf O Hf O Hf O O Hf O Hf O O Hf O O O O O O O Hf Hf O La Al O O La Al O Al La Al O La O O O O O O O", "tags": "10101100000011110010110100110001001100111010000101011100101101001011011021122222121211221221222121211111111222211122211221121112221212122121121111111111111111111111", "positions_angstrom": [[8.494, 6.02, 12.487], [6.463, 9.793, 5.281], [0.006, 6.678, 11.043], [7.145, 3.904, 5.662], [7.893, 9.311, 13.685], [9.312, 0.856, 9.078], [5.062, 9.721, 6.119], [4.737, 3.018, 6.205], [2.286, 0.317, 6.198], [1.471, 7.931, 7.467], [6.609, 5.971, 8.554], [3.157, 4.156, 7.935], [4.696, 4.05, 12.449], [9.66, 5.358, 11.528], [1.408, 7.913, 9.15], [4.69, 2.919, 11.284], [5.326, 6.929, 8.179], [5.747, 4.28, 6.396], [3.256, 4.824, 12.632], [3.699, 2.698, 7.395], [1.522, 6.931, 10.456], [6.241, 0.846, 14.046], [3.79, 0.089, 5.562], [7.085, -0.007, 12.919], [8.681, 3.822, 6.23], [6.807, 9.943, 8.548], [9.903, 10.38, 10.215], [4.508, 8.411, 10.661], [4.597, 8.189, 6.009], [6.177, 4.528, 7.947], [0.676, 4.201, 8.574], [3.896, 2.076, 10.127], [8.748, 3.639, 7.849], [8.982, 10.395, 5.342], [-0.023, 4.293, 12.352], [6.572, 6.329, 10.114], [1.889, 9.407, 6.91], [8.011, 6.479, 7.833], [9.724, 2.282, 9.772], [7.658, 0.771, 8.973], [2.148, 4.214, 9.188], [4.516, 2.015, 8.613], [0.899, 1.614, 12.472], [9.978, 0.842, 7.558], [9.97, 1.032, 5.942], [5.452, 10.163, 7.658], [8.366, 7.775, 5.519], [2.464, 2.867, 10.048], [2.732, 6.909, 7.215], [3.776, 0.531, 10.533], [0.962, 0.732, 5.334], [3.981, 7.002, 13.896], [5.902, 10.229, 11.834], [2.718, 6.368, 13.165], [9.45, 2.54, 5.583], [2.49, 1.681, 7.072], [6.438, 7.603, 12.172], [7.912, 9.303, 5.86], [6.025, 7.81, 10.619], [6.826, 8.909, 9.767], [9.066, 6.73, 6.574], [6.897, 6.179, 12.781], [4.341, 6.862, 6.87], [4.889, 5.607, 5.965], [4.346, 9.83, 11.484], [9.337, 5.275, 5.892], [9.706, 3.738, 9.11], [3.308, 9.771, 12.68], [0.046, 7.358, 6.904], [2.303, 5.576, 10.0], [9.03, 4.759, 10.161], [7.828, 9.237, 7.494], [9.299, 9.208, 21.938], [6.645, 5.598, 19.505], [4.042, 3.943, 18.029], [-0.088, 0.458, 21.658], [6.631, 7.457, 23.029], [5.479, 2.208, 23.468], [4.04, 2.206, 21.948], [2.671, 9.199, 23.411], [8.806, 9.256, 19.664], [0.227, 5.708, 23.474], [8.882, 0.66, 17.578], [5.48, 5.711, 23.468], [6.074, 7.826, 18.56], [3.003, 1.437, 14.154], [6.632, 3.958, 23.034], [2.67, 5.702, 23.422], [9.112, 5.701, 19.753], [-0.087, 3.956, 21.662], [9.297, 2.208, 21.941], [2.482, 7.36, 19.367], [2.634, 0.456, 21.463], [5.16, 3.956, 21.652], [2.671, 2.198, 23.427], [0.47, 9.793, 12.898], [9.298, 5.708, 21.937], [3.849, 2.125, 19.806], [0.228, 2.205, 23.478], [6.514, 3.973, 17.583], [6.192, 0.135, 18.245], [3.501, 9.223, 19.724], [6.605, 2.298, 19.498], [6.244, 4.052, 15.564], [5.121, 2.132, 18.118], [3.68, 7.327, 17.798], [10.01, 9.271, 17.66], [5.161, 7.454, 21.643], [4.043, 5.704, 21.948], [2.637, 7.444, 21.462], [7.918, 2.212, 23.406], [7.83, 7.319, 19.337], [3.726, 0.536, 17.728], [3.84, 5.739, 19.859], [1.38, 7.453, 23.047], [1.378, 3.953, 23.054], [7.887, 3.958, 21.449], [1.415, 6.09, 14.093], [5.1, 5.746, 18.218], [7.887, 0.462, 21.449], [6.628, 0.458, 23.032], [9.134, 2.172, 19.782], [2.5, 0.569, 19.325], [7.919, 9.208, 23.399], [2.466, 3.945, 19.277], [0.091, 2.111, 15.766], [7.817, 0.626, 19.329], [2.635, 3.946, 21.47], [0.229, 9.206, 23.475], [4.044, 9.204, 21.94], [10.038, 9.271, 15.728], [1.38, 0.454, 23.05], [0.941, 8.002, 18.287], [-0.085, 7.458, 21.653], [7.851, 3.94, 19.257], [5.48, 9.208, 23.461], [7.919, 5.712, 23.401], [1.378, 5.642, 19.414], [7.89, 7.456, 21.446], [9.203, 3.787, 17.786], [7.912, 3.358, 15.021], [5.158, 0.458, 21.646], [0.057, 2.245, 17.834], [4.828, 9.158, 17.693], [5.292, 2.231, 16.076], [-0.016, 5.74, 17.63], [5.234, 7.133, 15.072], [0.875, 0.223, 18.19], [8.412, 0.906, 12.472], [9.889, 8.07, 13.805], [10.075, 0.544, 11.848], [1.34, 2.279, 19.51], [2.003, 0.337, 13.117], [1.234, 3.403, 13.984], [4.723, 1.652, 14.492], [1.362, 3.811, 17.507], [8.601, 1.155, 15.184], [5.186, 5.776, 16.205], [5.979, 4.981, 12.206], [2.305, 7.269, 11.846], [8.837, 7.5, 17.626], [4.976, 3.36, 13.902], [6.702, 6.241, 14.381], [5.264, 8.676, 15.885]]}, "run_times": ["melt and quench of 2 cells with the learned potential PET-MAD, 64 runs (164 atoms): 2,289 to 4,539 s each on 4 vCPUs (AMD EPYC, Intel Xeon).", "r²SCAN relaxation, 128 runs (164 atoms): 127 to 995 s each on 16 vCPUs (AMD EPYC, Intel Xeon).", "HSE06 single point, 4 runs (164 atoms): 463 to 758 s each on 16 vCPUs (AMD EPYC)."]}